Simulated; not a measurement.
{"formula": "TaRu3", "space_group": "I4/mmm", "property": "Mössbauer parameters", "of": {"nucleus": "99Ru"}, "method": {"name": "r²SCAN", "program": "dft", "known_error": "In our tests its isomer shifts missed 11 measured ones by 0.06 mm/s on average, of a range of 1.9."}, "notes": ["The parameters are for atoms at rest. Velocities are for the γ ray of 89.4 keV. The coupling is eQVzz, for the excited level's tabulated quadrupole moment Q of +231 mb (Stone, IAEA, INDC(NDS)-0833, 2021). A site's number counts its element's sites in the structure's order.", "The isomer shift is against Ru metal, from the density at the nucleus by a straight line that is fitted to the measured shifts of 11 sites. Four of those are complex ions, which we calculated in salts of our own choice. We haven't compared this nucleus's calculated couplings with measured ones.", "Spin–orbit coupling is left out, which can move the gradients at and beside Ta. In our tests it moved some heavy elements' by next to nothing, and Bi's in Bi₂Se₃ by over half."], "caution": "Some of these results are doubtful; see the notes after them.", "structure": {"cell": {"a": 3.856, "c": 15.658}, "sites": [["Ta", "4e", 0, 0, 0.1196], ["Ru", "4c", 0, 0.5, 0], ["Ru", "4d", 0, 0.5, 0.25], ["Ru", "4e", 0, 0, 0.3716]], "relaxed_in": "r²SCAN", "starting_structure": "a calculated one from the Alexandria database"}, "values": {"sites": {"Ru1": {"isomer_shift_mm_per_s": 0.04, "quadrupole_coupling_mm_per_s": 0.03}, "Ru2": {"isomer_shift_mm_per_s": 0.01, "quadrupole_coupling_mm_per_s": 0.1, "Vzz_1e21_V_per_m2": 1.27, "asymmetry": 0, "Vzz_axis": "along c"}, "Ru3": {"isomer_shift_mm_per_s": 0.01, "quadrupole_coupling_mm_per_s": -0.1, "Vzz_1e21_V_per_m2": -1.28, "asymmetry": 0, "Vzz_axis": "along c"}}, "mean_isomer_shift_mm_per_s": 0.02}, "ground_state": {"method": "r²SCAN", "program": "dft", "energy_above_hull_meV_per_atom": 83, "magnetic_order": "none"}, "notes_on_the_results": {"notes": ["At Ru1, a coarser mesh of k-points changes the quadrupole coupling by 0.01 mm/s.", "So its gradient, in 10²¹ V/m², isn't given as a value: Vzz = +0.37 along c and η = 0.86.", "At Ru3, a coarser mesh of k-points changes the quadrupole coupling by 0.01 mm/s.", "By Löwdin's projections, Ru1's d orbitals hold 7.26 electrons, and dxy + dx²−y² − (dxz + dyz)/2 − dz² is −0.08, with z along the axis of Vzz; Ru2's d orbitals hold 7.27 electrons, and dxy + dx²−y² − (dxz + dyz)/2 − dz² is −0.04, with z along the axis of Vzz; Ru3's d orbitals hold 7.26 electrons, and dxy + dx²−y² − (dxz + dyz)/2 − dz² is +0.09, with z along the axis of Vzz. These counts move charge from anions to cations, so they compare only between sites with like neighbours, and to about 0.03 electron. A positive imbalance makes Vzz more positive, but uneven p orbitals, which aren't counted, often outweigh it.", "The remaining notes are on the crystal's structure and ground state.", "Another structure of this formula, one from the Materials Project in space group Pm-3m, lies 18 meV per atom below the crystal."]}, "run_times": {"this_property": ["r²SCAN single point with electric field gradients (8 atoms, 3,456 k-points): 17 s on 16 vCPUs (AMD EPYC).", "r²SCAN single point with electric field gradients (8 atoms, 1,600 k-points): 27 s on 4 vCPUs (AMD EPYC).", "r²SCAN single point (8 atoms, 800 k-points): 20 s on 4 vCPUs (AMD EPYC).", "Together these used 7.7 vCPU-minutes."]}}